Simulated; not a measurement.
{"formula": "LaMg4Rh2", "space_group": "P4_2/mnm", "property": "optical response and colour of a metal", "method": {"name": "r²SCAN", "program": "dft", "known_error": "In our tests on 21 metals, its reflectance near 633 nm missed the measured one by 4 percentage points in the median, but by 19 to 28 in copper, TiN and AuAl₂, and in an earlier test by 38 in VN."}, "notes": ["The spectrum is that of independent particles, without local fields or spin–orbit coupling. The free electrons' damping isn't calculated, but taken as 0.1 eV. The transitions between bands are smeared by 0.1 eV, and their lifetimes, which would smooth peaks and dips, are left out.", "A reflectance is a flat surface's at normal incidence, and the colour is that of its mirror reflection in daylight. They and ε are means over polarisations. The film is free-standing and has that mean ε, and the sunlight is AM1.5G. The sphere is far smaller than the wavelength, and a value for a range is a mean over photon energy.", "r²SCAN misplaces the f levels of La, so the transitions from or to them are unreliable.", "The lowest plasmon is taken as the first energy at which ε₁ rises through zero with an ε₂ under 2, or under 5 if that zero is sharp. The strongest peak of energy loss can lie far higher. Over 8 eV ε₁ often grazes zero, so the plasmon can be many eV wide, and another zero could have counted. Its energy hasn't been tested against measurement."], "structure": {"cell": {"a": 8.523, "c": 3.95}, "sites": [["La", "2a", 0, 0, 0], ["Mg", "8i", 0.1609, 0.6026, 0], ["Rh", "4f", 0.32, 0.32, 0]], "relaxed_in": "r²SCAN", "starting_structure": "a calculated one from the Alexandria database"}, "values": {"unscreened_plasma_energy_of_free_electrons_eV": 3.81, "least_unscreened_plasma_energy_over_polarisations_eV": 3.58, "polarisation_of_plasmon_and_onset": "none, as they are those of the mean ε", "lowest_plasmon_eV": 11.07, "interband_onset_eV": null, "reflectance_percent": {"450 nm": 57, "550 nm": 60, "633 nm": 64, "650 nm": 65}, "permittivity_at_633_nm": {"ε1": -9.5, "ε2": 18}, "interband_ε2": {"0.5 eV": 96, "0.75 eV": 62, "1 eV": 40, "1.25 eV": 36, "1.5 eV": 30, "2 eV": 18, "3 eV": 11, "5 eV": 4.8}, "plasmonic_quality_−ε1/ε2_at_633_nm": 0.52, "colour_CIELAB": {"L*": 82, "a*": 1, "b*": 3, "C*": 3}, "sunlight_absorbed_by_an_opaque_piece_percent": 34, "daylight_through_a_10_nm_film_percent": 26, "width_of_hyperbolic_range_eV": 0.0, "absorption_of_a_small_sphere_in_water_um2_per_um3": {"400 to 700 nm": 18, "700 to 1350 nm": 4.2}, "mean_interband_ε2_from_800_to_2500_nm": 50}, "ground_state": {"method": "r²SCAN", "program": "dft", "energy_above_hull_meV_per_atom": 16, "magnetic_order": "none"}, "notes_on_the_results": {"notes": ["The free electrons' plasma energy is 3.81 eV (3.9 across c and 3.6 along c). With the transitions between bands, the lowest plasmon lies at 11.07 eV, where the mean ε₁ rises through zero and ε₂, with the free electrons' part, is 0.97.", "The mean ε₂ of the transitions between bands is already over 1 at 0.3 eV, the lowest energy that is looked at, so no onset is given. A clear window, in which it stays under 1 just above the plasmon, is looked for only where the plasmon lies under 5 eV.", "At 633 nm, depending on the polarisation, it reflects 63% across c and 67% along c, a contrast of 4 points.", "The absorption of a small sphere of it in water has no strong, clear peak between 0.5 and 5 eV, but rises to 111 μm² per μm³ by 5 eV. The sphere's plasmon needs ε₁ near −3.5 and a small ε₂.", "From 0.40 eV to 0.59 eV, ε₁ is negative for one polarisation and positive for another. But to count as hyperbolic it has to be larger in size than ε₂ in both, and no such range is 0.05 eV wide. Within that stretch it comes nearest at 0.49 eV, where ε is −25 + 115i across c and 20 + 92i along c."]}, "run_times": {"this_property": ["r²SCAN single point with independent-particle optics (14 atoms, 275 k-points, 214 bands, k·p interpolation between the k-points): 3.2 min on 4 vCPUs (AMD EPYC)."]}}